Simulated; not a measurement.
{"formula": "CrTaO4", "space_group": "Cmmm", "property": "magnetic ordering temperature, exchange couplings and magnons", "method": {"name": "r²SCAN+U (U = 1 eV on Cr) fit to collinear orders' energies, with a classical Monte Carlo", "program": "The DFT code and UppASD 6.0.2", "known_error": "On oxides and fluorides with a U it was mostly too low, and came within a quarter of the measured ordering temperature for 7 of 9 in our first test but only 1 of 11 in a second, where it gave 0.1 to 2 times the measured one, and it was far too high for a ferromagnetic iodide."}, "notes": ["The couplings are from the energies of collinear orders, with the relaxed crystal held. 26 runs were made, in cells of up to 24 atoms. The k-meshes have 32 to 72 points.", "The magnons are from linear spin-wave theory without anisotropy.", "The Curie–Weiss temperature is much rougher than an ordering temperature, and can have the wrong sign where couplings compete.", "A coupling's neighbours are the number of such pairs that an atom of its first site has, on average.", "With the same couplings, quantum spins S would have mean-field and Curie–Weiss temperatures (S + 1)/S times as large as these classical ones.", "With a U the couplings and magnons may still be too strong. Classical spins order too low, which can hide that in the temperature.", "The values leave out spin–orbit coupling.", "The remaining notes are on the crystal's structure and ground state.", "In our tests on oxides, the gap in r²SCAN with a U missed measured ones by 0.5 eV on average, and was about as often too wide as too narrow.", "r²SCAN+U can choose the wrong magnetic order, or give one to a crystal that really has none."], "caution": "The crystal's structure or ground state is in some doubt; see the notes after the results.", "values": {"neel_temperature_K": 26, "mean_field_temperature_K": 42, "curie_weiss_temperature_K": -2.6, "model_keeps_the_order": true, "magnon_bandwidth_meV": 13, "fastest_magnon_speed_km_per_s": 2.9, "slowest_magnon_speed_km_per_s": 1.6, "mean_spins_with_what_they_induce_μB": {"Cr": 3.0}, "chief_couplings": [{"pair": "Cr–Cr", "distance_Å": 3.06, "neighbours": 2, "spins": "parallel", "J_meV": 3.51}, {"pair": "Cr–Cr", "distance_Å": 4.62, "neighbours": 4, "spins": "half opposed", "J_meV": -0.08}, {"pair": "Cr–Cr", "distance_Å": 5.54, "neighbours": 8, "spins": "half opposed", "J_meV": -0.27}, {"pair": "Cr–Cr", "distance_Å": 6.12, "neighbours": 2, "spins": "parallel", "J_meV": -0.37}, {"pair": "Cr–Cr", "distance_Å": 6.47, "neighbours": 2, "spins": "opposed", "J_meV": -0.87}, {"pair": "Cr–Cr", "distance_Å": 6.58, "neighbours": 2, "spins": "opposed", "J_meV": -0.36}, {"pair": "Cr–Cr", "distance_Å": 7.16, "neighbours": 4, "spins": "opposed", "J_meV": -0.39}, {"pair": "Cr–Cr", "distance_Å": 7.26, "neighbours": 4, "spins": "opposed", "J_meV": -0.12}]}, "structure": {"cell": {"a": 6.471, "b": 6.583, "c": 3.06}, "sites": [["Cr", "2a", 0, 0, 0], ["Ta", "2c", 0.5, 0, 0.5], ["O", "4h", 0.1968, 0, 0.5], ["O", "4i", 0, 0.3051, 0]], "relaxed_in": "r²SCAN+U (U = 1 eV on Cr)", "starting_structure": "a calculated one from the Alexandria database"}, "ground_state": {"method": "r²SCAN+U", "program": "dft", "energy_above_hull_meV_per_atom": 24, "magnetic_order": "antiferromagnetic"}, "notes_on_the_results": {"notes": ["They are fitted to E = −Σ J e·e over pairs of unit vectors, so a positive J favours parallel spins. There are 8 couplings, out to 7.3 Å, which take in those of longer bonds. The fit misses the energies by 0.10 meV per spin, where those energies span 10 meV per spin. With only 7 of the couplings it misses by 0.26, so the others may be standing in for something else, and the results are rough.", "All of one atom's couplings add up to: Cr +10.8 meV. In such a sum each counts as positive where it favours this order. In the model, parallel spins lie 5.7 meV per spin above this order, with the structure held.", "In the model this order is stable against every small turn, so no spiral, canting or other order lies lower.", "The remaining notes are on the crystal's structure and ground state.", "The crystal lies 24 meV per atom above another structure of this formula, one from the Materials Project in space group I4_1md."]}, "run_times": {"this_property": ["r²SCAN+U single point, 26 runs (spin-polarised): from 8 s (12 atoms, 72 k-points) to 25 s (24 atoms, 32 k-points) on 4 vCPUs, summing to 6.7 min.", "UppASD, classical Heisenberg Monte Carlo temperature scan with the model's ground state and spin waves (2 spins and 28 couplings per cell, supercells of some thousands of spins): 25 s on 16 vCPUs (AMD EPYC).", "Together these used 34 vCPU-minutes."]}}